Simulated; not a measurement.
{"formula": "SrAg4F12", "space_group": "Im-3m", "property": "relaxed structure and formation energy", "method": {"name": "r²SCAN", "program": "dft", "known_error": "On oxides and halides in our tests, it missed measured formation enthalpies by 0.07 eV per atom and volumes by 1% on average. Its competing phases and elements may have used any of our builds. Put on one zero, their energies agreed within 0.13 meV per atom in nine of ten, but about one magnetic run in fifty ended in another state."}, "notes": ["The hull is built from a list of measured and predicted phases of these elements, in the same method. Most of those were relaxed by a learned potential and then loosely by DFT, which in a few left the potential's cell as it was.", "In our tests the cohesive energies of 22 transition metals missed by 0.4 eV per atom on average, and a compound carries its elements' errors in proportion.", "The states at the Fermi level are averaged over about 0.1 eV.", "The formation energy is relative to fcc Ag, fcc Sr (ferromagnetic in r²SCAN, unlike the real metal; the moments lower that metal by about 8 meV per Sr atom) and F₂ molecules."], "caution": "Some of these results are doubtful; see the notes after them.", "structure": {"cell": {"a": 8.345}, "sites": [["Ag", "8c", 0.25, 0.25, 0.25], ["Sr", "2a", 0, 0, 0], ["F", "24h", 0, 0.2308, 0.2308]], "relaxed_in": "r²SCAN", "before_relaxation": {"source": "a calculated one from the Alexandria database", "space_group": "Im-3", "cell": {"a": 8.472}, "sites": [["Ag", "8c", 0.25, 0.25, 0.25], ["Sr", "2a", 0, 0, 0], ["F", "24g", 0, 0.223, 0.2371]]}}, "values": {"formation_energy_eV_per_atom": -1.759, "energy_above_hull_meV_per_atom": 36, "cohesive_energy_eV_per_atom": 3.16, "band_gap_eV": 0.0, "states_at_fermi_level_per_eV_per_atom": 0.35, "unenhanced_sommerfeld_coefficient_mJ_per_K2_per_mol_of_atoms": 0.83, "density_g_per_cm3": 4.27, "volume_Å3_per_atom": 17.09, "magnetic_order": "none", "list_of_orders": [{"order": "parallel spins", "energy_meV_per_magnetic_atom": -2.6}, {"order": "no moments", "energy_meV_per_magnetic_atom": 0}], "dimensions_of_bonding": 3, "is_polar": false, "nearest_neighbours_Å": {"Ag–F": 2.1, "Sr–F": 2.72}, "neighbours": {"Ag": "6 F at 2.10 Å [AgF₆ octahedron, angles 81 to 99°]", "Sr": "12 F at 2.72 Å [SrF₁₂ cuboctahedron]", "F": "2 Ag at 2.10 Å (168° apart) and 1 Sr at 2.72 Å"}, "shortest_distances_of_other_pairs_Å": {"Ag–Sr": 3.61}, "lowest_mixture_of_other_formulas": [{"formula": "SrAg2F8", "space_group": "I-4", "share_of_atoms": 0.647, "formation_energy_eV_per_atom": -2.049, "structure_is_by_analogy": true}, {"formula": "AgF2", "space_group": "Pbca", "share_of_atoms": 0.353, "formation_energy_eV_per_atom": -1.328, "structure_is_from": "the Materials Project"}], "energy_above_that_mixture_meV_per_atom": 36}, "notes_on_the_results": {"notes": ["DFT reaches this structure both by itself and after a learned potential has taken the relaxation's first steps. Its relaxation looked for no distortion of lower symmetry, except any that an order of spins or orbitals brings. A separate calculation of its harmonic phonons, in the same method, gave an imaginary mode. That may mean that the crystal would distort at 0 K, but in a metal or a magnet it can also be only an error of that calculation. These values are for the structure as given.", "The crystal's relaxation began in space group Im-3 with 17 atoms in the primitive cell, and ended within 0.03 Å of the higher symmetry of space group Im-3m.", "Through its 6 F, Ag shares faces with 2 Sr, and corners with 6 Ag (Ag–F–Ag 168°). Through its 12 F, Sr shares faces with 8 Ag.", "Another structure of this formula, one from Alexandria in space group Im-3, is level with the crystal, and has nearly the same volume.", "This is the lowest state found from five collinear starts. The list's distances and energies, per Ag, are from rougher runs with fewer k-points, on the structure relaxed from parallel spins. With the two compared states relaxed and with the full k-points, the lowest of them loses its moments.", "By the formula's charges, there are holes on its Ag or its anions, which r²SCAN may spread too far. So the real crystal may have moments or a gap, as most other salts with such holes do in our calculations."]}, "run_times": {"relaxation_and_ground_state": ["The learned potential PET-MAD, first guess at the structure, which DFT may not use (17 atoms): 14 s on 4 vCPUs (Intel Xeon).", "r²SCAN single point, 8 runs: from 6 s (17 atoms, 4×4×4 k-mesh, light settings) to 24 s (34 atoms, 32 k-points, spin-polarised, light settings) on 4 vCPUs (AMD EPYC), summing to 99 s.", "r²SCAN single point, 4 runs (spin-polarised, light settings): from 11 s (17 atoms, 4×4×4 k-mesh) to 16 s (34 atoms, 32 k-points) on 16 vCPUs (AMD EPYC), summing to 56 s.", "r²SCAN relaxation, 9 runs (17 atoms): from 12 s (5×5×5 k-mesh, spin-polarised, 5 steps) to 18 s (5×5×5 k-mesh, spin-polarised, 6 steps) on 16 vCPUs, summing to 2.1 min.", "r²SCAN single point with band energies (17 atoms, 6×6×6 k-mesh, bands at 59 k-points): 7 s on 16 vCPUs (AMD EPYC).", "Together these used 58 vCPU-minutes."]}}